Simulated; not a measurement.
{"formula": "Ba2MnInSe5", "space_group": "Cmc2_1", "property": "orbital make-up of the electronic states", "method": {"name": "r²SCAN+rVV10, with Löwdin's projections of the states", "program": "our DFT code", "known_error": "In our tests on 61 crystals, our DFT code and VASP agreed within 0.05 eV on a centre and 1 point on a share nine times in ten, but another choice of orbitals often changes a share by 10 to 60% of itself, and typically moves a centre by 0.1 eV, or by 0.3 for an early metal's d and 0.7 for a metal's p."}, "notes": ["Our DFT code projects the states on free atoms' orbitals, made orthogonal by Löwdin's method, and our own script averages over energy, so counts and shares are approximate.", "A shell's centre is the mean energy of the middle 80% of its filled states, over all its element's atoms, and its marks are the means around their 10% and 90% points. Its count includes its share of the bonds, so a formally empty shell has one too.", "Energies are from the Fermi level, and states are counted down to −12 eV, or −17 for Ba 5p, In 5s, In 5p and Se 4p. A shell may have gaps between its marks, so its centre is a mean and needn't be a level. Weight in a distant band can pull a mark far out, and the centre too.", "Densities of states are of both spins, and are converged to about 5%, except beside narrow peaks and in dips. Those at the Fermi level are averaged over about 0.1 eV, so beside a steep edge they take in its tail.", "The rest of the states lies in shells that aren't named, such as most elements' outer s, or in no orbital, as between the atoms. Most metals' empty p shells aren't projected on, so their neighbours' counts and shares take in part of that weight.", "The empty d shell of Ba is projected on for the shares, and not for the counts.", "The d shell of Ba is wide enough to take in part of the neighbours' states, so its weight at the Fermi level can be too high.", "These states are calculated without spin–orbit coupling, which would split Ba 5p, In 5p and Se 4p.", "The remaining notes are on the crystal's structure and ground state.", "Without a U, r²SCAN+rVV10 can turn an insulating sulfide or selenide with moments into a metal, as r²SCAN did GaV₄S₈ in our tests, though most such metals had no gap in HSE06 either.", "r²SCAN+rVV10 can give a metal moments that are too large, or that the real one lacks, and can choose the wrong order."], "values": {"filled_shells": {"Ba 5p": {"electrons_per_atom": 6.0, "centre_eV": -12.3, "lower_mark_eV": -13.1, "upper_mark_eV": -11.2}, "Mn 3d": {"electrons_per_atom": 5.3, "centre_eV": -2.93, "lower_mark_eV": -3.9, "upper_mark_eV": -1.0}, "In 5s": {"electrons_per_atom": 1.0, "centre_eV": -5.66, "lower_mark_eV": -11.5, "upper_mark_eV": -4.1}, "In 5p": {"electrons_per_atom": 1.6, "centre_eV": null, "lower_mark_eV": null, "upper_mark_eV": -1.8}, "Se 4p": {"electrons_per_atom": 5.0, "centre_eV": -1.89, "lower_mark_eV": -4.0, "upper_mark_eV": -0.6}}, "states_at_the_fermi_level_per_eV_per_atom": 0.29, "mean_states_per_eV_per_atom_in_ranges_from_the_fermi_level": {"−1.5 to 0 eV": 0.94, "−0.3 to 0 eV": 0.38, "0 to 0.3 eV": 0.24, "0 to 1.5 eV": 0.078}, "shares_at_the_fermi_level_percent": {"Se 4p": 73, "Mn 3d": 19, "Ba 5d": 3, "the rest": 4}, "states_at_the_fermi_level_per_eV_per_atom_of_its_element": {"Ba 5d": 0.038, "Mn 3d": 0.51, "In 5s": 0.005, "In 5p": 0.009, "Se 4p": 0.39}}, "structure": {"cell": {"a": 4.217, "b": 18.743, "c": 12.894}, "sites": [["Ba", "4a", 0, 0.1183, 0], ["Ba", "4a", 0, 0.1271, 0.3726], ["Mn", "4a", 0, 0.4402, 0.2517], ["In", "4a", 0, 0.2121, 0.6631], ["Se", "4a", 0, 0.0487, 0.6545], ["Se", "4a", 0, 0.2921, 0.0253], ["Se", "4a", 0, 0.3131, 0.3111], ["Se", "4a", 0, 0.3515, 0.6851], ["Se", "4a", 0, 0.5, 0.4162]], "relaxed_in": "r²SCAN+rVV10", "starting_structure": "a calculated one from the Alexandria database"}, "ground_state": {"method": "r²SCAN+rVV10", "program": "our DFT code", "energy_above_hull_meV_per_atom": 80, "magnetic_order": "ferromagnetic"}, "notes_on_the_results": {"notes": ["Part of In 5p lies far down, among the s bands, which pull its lower mark down to −12.9 eV, and can pull its centre too, which comes out at −5.52 eV, so neither is given as a value.", "Within 1.5 eV of the Fermi level the density of states, per eV and atom and averaged over about 0.1 eV, is highest (1.47) at −1.00 eV. It stays above half of that from −2.28 to −0.53 eV, which reaches beyond those 1.5 eV. Unaveraged, it is under 0.002, as in a gap or a very light band, from about +0.77 to +1.17 eV."]}, "run_times": {"this_property": ["Our DFT code, r²SCAN+rVV10 single point with density of states, 2 runs (18 atoms, 243 k-points, 1,280-point k-mesh for the density of states, spin-polarised): 16 to 17 min each on 16 vCPUs (AMD EPYC).", "Of these, the runs added for the analysis of the shells (methods run: r²SCAN+rVV10) used 4.5 vCPU-hours.", "Of these, the runs added for the analysis of the Fermi level (methods run: r²SCAN+rVV10) used 4.2 vCPU-hours.", "A calculation may also rest on runs that weren't added for it."]}}